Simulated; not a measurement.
{"material": "Cd on SiGe(001)", "family": "semiconductors under one contact", "design": {"semiconductor": "SiGe", "face": "(001)", "contact": "Cd"}, "name": "Cd on SiGe(001)", "semiconductor": "SiGe", "semiconductor_face": "(001)", "contact": "Cd", "contact_structure": "hcp", "contact_space_group": "P6_3/mmc", "spin": "none, so any magnetic order is left out", "terminating_element": null, "segregated_element": null, "method": "Periodic cells of alternating semiconductor and contact, each with two interfaces and its own orientation of the contact, which takes the strain. The learned potential PET-MAD chose each cell's endings and arrangement. Our DFT code then relaxed all but the semiconductor's middle in r²SCAN (PAW, 480 eV). A barrier joins r²SCAN's Fermi level to the bulk's HSE06 band edges through the electrostatic potential in that middle, with spin–orbit coupling in the valence edge. It and the interface energy are means of the cell's two interfaces. The interface energy is against the bulk semiconductor and the strained contact, whose strain energy is the learned potential's, at the chemical potentials given, and against the pure element for any added atoms. A relaxation has settled once its forces are under 0.12 eV/Å and the next step promises under 0.03 eV, or once they are under 0.35 eV/Å and two steps have gained under 0.03 eV.", "check_against_measurements": {"summary": "The calculated electron barriers were compared with 84 published values, for cleanly laid metals and a few silicides on 16 semiconductors, and their difference between two semiconductors under one contact was 0.42 eV off (root mean square), or 0.38 eV without two partly finished cases. Diamond, SiC, GaN and ZnO were then set aside, as their barriers had been 0.6 to 1.2 eV off in separate checks of changing the contact, and on the other eleven it was 0.30 eV off, against 0.58 eV for predicting none, with barriers that were 0.16 eV too low on average, and nearly 0.4 eV on ZnS, ZnTe and CdTe. The difference between two contacts on one III–V crystal was worse than predicting none, and so was that between two nitrides or other such compounds on Si or Ge. On Ge, counting a later comparison, six of the seven contacts that were calculated under 0.35 eV measure 0.49 to 0.60. The ordered alloys, InAs, GaSb, AlSb, AlP, BP, BAs, BeTe, CdSe, the polar faces of CdS, compound contacts on any of these but Si and Ge, hole barriers, interface energies and the effect of changing the face are unchecked.", "properties": {"electron barrier": {"bar": "missed, with an error in a change of 0.42 eV, against a bar of 0.40 and 1.50 for predicting no change, once two partly finished cases are counted", "least_change_taken_as_resolved": "0.45 eV"}}, "failed": {"a barrier's change between two contacts on one III–V crystal": "an error in a change of 0.22 eV, against a bar of 0.40 and 0.17 for predicting no change", "a barrier's change between two nitrides or other such compounds on Si or Ge": "an error in a change of 0.36 eV, against a bar of 0.40 and 0.26 for predicting no change"}}, "notes": ["every interface is clean and at 0 K; the search lets the outer 3 to 4 Å of each crystal mix, which for a reactive metal can take up most or all of the contact, as that may be only 11 Å thick", "the search is short and can miss the lowest arrangement, and the barriers have no image lowering or band bending", "VASP supplied the band edges' small steps from the k-mesh to the true extrema, and the spin–orbit shift", "SiGe is an ordered crystal, which stands for the alloy with equal parts", "the k-mesh is shifted to leave out the zone's centre, so states at a band's very edge aren't sampled; a negative barrier means that the Fermi level lies in the band, and its size is rough"], "caution": "Some of these results are doubtful; see the notes after them.", "electron_barrier_eV": 0.93, "hole_barrier_eV": 0.11, "hse06_band_gap_eV": 1.03, "interface_energy_J_per_m2": 0.65, "values_are": "means over the cells", "cells_without_a_result": 0, "barrier_standard_error_eV": 0.08, "barrier_standard_error_is": "from the 0.14 eV by which such a contact's cells usually scatter", "chemical_potentials_against_the_elements_eV": {"Si": 0.01, "Ge": 0.01, "Cd": 0.0}, "cells": [{"contact_face": "(0001)", "contact_strains_percent": [4.0, -2.9], "area_angstrom2": 92.2, "formula": "Cd65Ge54Si48", "electron_barrier_eV": 0.91, "hole_barrier_eV": 0.12, "interface_energy_J_per_m2": 0.7, "rough_electron_barriers_at_the_semiconductors_upper_and_lower_faces_from_the_field_in_its_middle_eV": [0.85, 0.97], "k_mesh": [4, 4, 1], "largest_force_eV_per_angstrom": 0.072, "relaxation_settled": true, "thickest_mixed_layer_angstrom": 0.0, "contact_atoms": 65, "contact_atoms_over_3.6_angstrom_from_the_semiconductors": 49, "structure_from_the_learned_potential": {"lattice_angstrom": [[3.921, 7.841, 0.0], [-7.841, 7.841, 0.0], [-1.673, 0.597, 40.33]], "species": ["Cd", "Cd", "Cd", "Cd", "Cd", "Cd", "Cd", "Cd", "Cd", "Cd", "Cd", "Cd", "Cd", "Cd", "Cd", "Cd", "Cd", "Cd", "Cd", "Cd", "Cd", "Cd", "Cd", "Cd", "Ge", "Ge", "Ge", "Ge", "Ge", "Ge", "Si", "Si", "Si", "Si", "Si", "Si", "Ge", "Ge", "Ge", "Ge", "Ge", "Ge", "Si", "Si", "Si", "Si", "Si", "Si", "Ge", "Ge", "Ge", "Ge", "Ge", "Ge", "Si", "Si", "Si", "Si", "Si", "Si", "Ge", "Ge", "Ge", "Ge", "Ge", "Ge", "Si", "Si", "Si", "Si", "Si", "Si", "Ge", "Ge", "Ge", "Ge", "Ge", "Ge", "Si", "Si", "Si", "Si", "Si", "Si", "Ge", "Ge", "Ge", "Ge", "Ge", "Ge", "Si", "Si", "Si", "Si", "Si", "Si", "Ge", "Ge", "Ge", "Ge", "Ge", "Ge", "Si", "Si", "Si", "Si", "Si", "Si", "Ge", "Ge", "Ge", "Ge", "Ge", "Ge", "Si", "Si", "Si", "Si", "Si", "Si", "Ge", "Ge", "Ge", "Ge", "Ge", "Ge", "Cd", "Cd", "Cd", "Cd", "Cd", "Cd", "Cd", "Cd", "Cd", "Cd", "Cd", "Cd", "Cd", "Cd", "Cd", "Cd", "Cd", "Cd", "Cd", "Cd", "Cd", "Cd", "Cd", "Cd", "Cd", "Cd", "Cd", "Cd", "Cd", "Cd", "Cd", "Cd", "Cd", "Cd", "Cd", "Cd", "Cd", "Cd", "Cd", "Cd", "Cd"], "cartesian_positions_angstrom": [[-5.019, 12.103, -16.458], [-0.138, 4.277, -16.381], [-2.129, 12.206, -16.13], [-3.124, 4.342, -16.149], [-1.454, 1.648, -15.758], [-6.341, 9.515, -15.591], [-4.69, 6.974, -16.031], [-0.442, 9.537, -16.002], [-1.755, 6.903, -15.855], [-3.409, 9.599, -15.784], [-3.8, 14.751, -15.93], [1.148, 6.849, -15.501], [1.511, 4.047, -13.658], [-1.532, 3.901, -13.58], [-0.56, 11.645, -13.204], [-6.071, 6.641, -13.275], [-3.454, 11.785, -13.145], [-1.737, 8.906, -13.238], [0.19, 1.442, -12.736], [-0.159, 6.398, -12.698], [-4.656, 9.096, -12.644], [1.159, 9.102, -12.592], [-3.151, 6.423, -12.713], [2.825, 6.594, -12.628], [0.037, 10.461, -10.391], [-3.956, 13.096, -10.391], [-3.89, 5.234, -10.374], [-3.953, 10.462, -10.379], [0.019, 2.641, -10.347], [-0.007, 5.227, -10.321], [-1.955, 9.919, -9.109], [-1.964, 13.623, -9.105], [-1.938, 2.095, -9.034], [1.949, 5.761, -9.015], [-1.957, 5.753, -9.008], [-5.887, 9.945, -9.014], [-5.879, 7.843, -7.775], [-1.962, 7.856, -7.776], [1.962, 7.852, -7.762], [-1.96, 11.768, -7.573], [-1.964, 3.918, -7.493], [1.966, 3.93, -7.488], [0.002, 0.001, -6.313], [-0.001, 3.922, -6.171], [-0.003, 7.846, -6.314], [-3.939, 3.92, -6.192], [-3.921, 7.844, -6.316], [-3.901, 11.764, -6.19], [0.0, 1.96, -4.852], [0.0, 5.881, -4.852], [0.0, 9.802, -4.852], [-3.921, 5.881, -4.852], [-3.921, 9.802, -4.852], [-3.921, 13.722, -4.852], [-1.96, 13.722, -3.465], [-5.881, 9.802, -3.465], [1.96, 5.881, -3.465], [1.96, 9.802, -3.465], [-1.96, 5.881, -3.465], [-1.96, 9.802, -3.465], [-5.881, 7.841, -2.079], [1.96, 3.921, -2.079], [1.96, 7.841, -2.079], [-1.96, 3.921, -2.079], [-1.96, 7.841, -2.079], [-1.96, 11.762, -2.079], [-3.921, 3.921, -0.693], [-3.921, 7.841, -0.693], [-3.921, 11.762, -0.693], [0.0, 0.0, -0.693], [0.0, 3.921, -0.693], [0.0, 7.841, -0.693], [-3.921, 5.881, 0.693], [-3.921, 9.802, 0.693], [-3.921, 13.722, 0.693], [0.0, 1.96, 0.693], [0.0, 5.881, 0.693], [0.0, 9.802, 0.693], [1.96, 9.802, 2.079], [-1.96, 5.881, 2.079], [-1.96, 9.802, 2.079], [-5.881, 5.881, 2.079], [-5.881, 9.802, 2.079], [1.96, 5.881, 2.079], [-1.96, 3.921, 3.465], [-1.96, 7.841, 3.465], [-1.96, 11.762, 3.465], [-5.881, 7.841, 3.465], [1.96, 3.921, 3.465], [1.96, 7.841, 3.465], [0.0, 0.0, 4.852], [0.0, 3.921, 4.852], [0.0, 7.841, 4.852], [-3.921, 3.921, 4.852], [-3.921, 7.841, 4.852], [-3.921, 11.762, 4.852], [0.016, 1.951, 6.253], [0.018, 5.868, 6.252], [-0.001, 9.799, 6.224], [-3.931, 5.882, 6.228], [-3.935, 9.808, 6.242], [-3.928, 13.733, 6.261], [-1.963, 9.843, 7.601], [-1.971, 5.832, 7.599], [1.953, 9.744, 7.611], [-5.876, 5.937, 7.641], [-5.872, 9.802, 7.679], [1.964, 5.87, 7.692], [-1.963, 7.836, 8.89], [-1.957, 11.821, 8.998], [-1.998, 3.843, 8.979], [-5.853, 11.746, 9.099], [1.949, 7.841, 9.09], [-5.861, 7.858, 9.112], [-0.064, 3.884, 10.382], [-0.113, 7.879, 10.391], [-0.019, 11.728, 10.423], [-3.793, 7.851, 10.415], [-3.842, 11.759, 10.494], [-3.928, 15.686, 10.503], [-0.367, 5.877, 11.676], [-3.524, 5.862, 11.748], [-0.611, 9.789, 11.812], [-3.278, 9.767, 11.817], [-0.032, 1.994, 11.849], [-3.916, 13.722, 11.894], [1.743, 9.923, 13.281], [-5.71, 10.117, 13.22], [1.717, 5.696, 13.354], [-5.648, 5.875, 13.366], [-1.851, 5.617, 13.87], [-3.449, 9.241, 14.697], [-0.555, 9.365, 14.834], [-3.931, 14.561, 15.363], [-0.195, 3.968, 15.71], [-5.068, 11.824, 15.664], [0.884, 6.745, 15.986], [-4.824, 6.772, 15.994], [-2.159, 11.782, 15.75], [-3.182, 4.059, 15.925], [-1.579, 1.386, 16.084], [-6.457, 9.221, 15.985], [-1.983, 7.224, 16.269], [-5.081, 10.156, 18.565], [-3.514, 7.602, 18.801], [-1.821, 4.97, 18.589], [-0.197, 2.29, 18.769], [-6.434, 7.538, 18.645], [-4.788, 4.937, 18.599], [0.764, 10.179, 18.596], [2.408, 7.52, 18.694], [-3.792, 12.786, 18.278], [-2.162, 10.157, 18.552], [-0.521, 7.608, 18.838], [1.108, 4.906, 18.474], [-5.109, 11.957, 21.185], [-3.532, 9.38, 21.534], [-1.895, 6.774, 21.561], [-0.237, 4.121, 21.239], [-6.466, 9.399, 21.69], [-4.843, 6.765, 21.467], [-3.2, 4.112, 21.3], [-1.556, 1.554, 21.755], [-3.855, 14.606, 21.376], [-2.211, 11.98, 21.413], [-0.573, 9.369, 21.599], [1.056, 6.784, 21.453]]}, "structure_relaxed_in_r2scan": {"lattice_angstrom": [[3.921, 7.841, 0.0], [-7.841, 7.841, 0.0], [-1.811, 0.571, 40.322]], "species": ["Cd", "Cd", "Cd", "Cd", "Cd", "Cd", "Cd", "Cd", "Cd", "Cd", "Cd", "Cd", "Cd", "Cd", "Cd", "Cd", "Cd", "Cd", "Cd", "Cd", "Cd", "Cd", "Cd", "Cd", "Ge", "Ge", "Ge", "Ge", "Ge", "Ge", "Si", "Si", "Si", "Si", "Si", "Si", "Ge", "Ge", "Ge", "Ge", "Ge", "Ge", "Si", "Si", "Si", "Si", "Si", "Si", "Ge", "Ge", "Ge", "Ge", "Ge", "Ge", "Si", "Si", "Si", "Si", "Si", "Si", "Ge", "Ge", "Ge", "Ge", "Ge", "Ge", "Si", "Si", "Si", "Si", "Si", "Si", "Ge", "Ge", "Ge", "Ge", "Ge", "Ge", "Si", "Si", "Si", "Si", "Si", "Si", "Ge", "Ge", "Ge", "Ge", "Ge", "Ge", "Si", "Si", "Si", "Si", "Si", "Si", "Ge", "Ge", "Ge", "Ge", "Ge", "Ge", "Si", "Si", "Si", "Si", "Si", "Si", "Ge", "Ge", "Ge", "Ge", "Ge", "Ge", "Si", "Si", "Si", "Si", "Si", "Si", "Ge", "Ge", "Ge", "Ge", "Ge", "Ge", "Cd", "Cd", "Cd", "Cd", "Cd", "Cd", "Cd", "Cd", "Cd", "Cd", "Cd", "Cd", "Cd", "Cd", "Cd", "Cd", "Cd", "Cd", "Cd", "Cd", "Cd", "Cd", "Cd", "Cd", "Cd", "Cd", "Cd", "Cd", "Cd", "Cd", "Cd", "Cd", "Cd", "Cd", "Cd", "Cd", "Cd", "Cd", "Cd", "Cd", "Cd"], "cartesian_positions_angstrom": [[-4.991, 12.222, -16.372], [-0.115, 4.369, -16.246], [-2.089, 12.291, -16.137], [-3.094, 4.44, -15.955], [-1.426, 1.73, -15.793], [-6.312, 9.623, -15.691], [-4.65, 7.048, -16.157], [-0.397, 9.616, -16.038], [-1.695, 6.976, -16.181], [-3.378, 9.682, -15.836], [-3.741, 14.84, -15.984], [1.198, 6.926, -15.502], [1.497, 3.98, -13.571], [-1.513, 3.844, -13.461], [-0.544, 11.618, -13.038], [-6.086, 6.688, -13.325], [-3.433, 11.781, -13.01], [-1.754, 8.791, -13.434], [0.176, 1.369, -12.678], [-0.172, 6.382, -12.661], [-4.646, 9.094, -12.611], [1.107, 9.054, -12.569], [-3.176, 6.454, -12.575], [2.804, 6.537, -12.574], [0.03, 10.445, -10.322], [-3.974, 13.066, -10.323], [-3.906, 5.181, -10.302], [-3.955, 10.467, -10.329], [0.017, 2.632, -10.308], [-0.017, 5.188, -10.287], [-1.967, 9.891, -9.083], [-1.977, 13.615, -9.078], [-1.928, 2.069, -9.009], [1.928, 5.756, -8.989], [-1.958, 5.744, -8.99], [-5.89, 9.925, -8.993], [-5.878, 7.832, -7.754], [-1.968, 7.839, -7.752], [1.958, 7.838, -7.738], [-1.966, 11.754, -7.561], [-1.965, 3.906, -7.481], [1.959, 3.918, -7.476], [0.003, -0.002, -6.306], [-0.003, 3.918, -6.162], [-0.006, 7.843, -6.305], [-3.941, 3.918, -6.185], [-3.921, 7.84, -6.306], [-3.905, 11.76, -6.182], [0.0, 1.96, -4.852], [0.0, 5.881, -4.852], [0.0, 9.802, -4.852], [-3.921, 5.881, -4.852], [-3.921, 9.802, -4.852], [-3.921, 13.722, -4.852], [-1.96, 13.722, -3.465], [-5.881, 9.802, -3.465], [1.96, 5.881, -3.465], [1.96, 9.802, -3.465], [-1.96, 5.881, -3.465], [-1.96, 9.802, -3.465], [-5.881, 7.841, -2.079], [1.96, 3.921, -2.079], [1.96, 7.841, -2.079], [-1.96, 3.921, -2.079], [-1.96, 7.841, -2.079], [-1.96, 11.762, -2.079], [-3.921, 3.921, -0.693], [-3.921, 7.841, -0.693], [-3.921, 11.762, -0.693], [0.0, 0.0, -0.693], [0.0, 3.921, -0.693], [0.0, 7.841, -0.693], [-3.921, 5.881, 0.693], [-3.921, 9.802, 0.693], [-3.921, 13.722, 0.693], [0.0, 1.96, 0.693], [0.0, 5.881, 0.693], [0.0, 9.802, 0.693], [1.96, 9.802, 2.079], [-1.96, 5.881, 2.079], [-1.96, 9.802, 2.079], [-5.881, 5.881, 2.079], [-5.881, 9.802, 2.079], [1.96, 5.881, 2.079], [-1.96, 3.921, 3.465], [-1.96, 7.841, 3.465], [-1.96, 11.762, 3.465], [-5.881, 7.841, 3.465], [1.96, 3.921, 3.465], [1.96, 7.841, 3.465], [0.0, 0.0, 4.852], [0.0, 3.921, 4.852], [0.0, 7.841, 4.852], [-3.921, 3.921, 4.852], [-3.921, 7.841, 4.852], [-3.921, 11.762, 4.852], [0.021, 1.949, 6.25], [0.019, 5.866, 6.251], [0.002, 9.8, 6.217], [-3.927, 5.882, 6.228], [-3.929, 9.81, 6.241], [-3.921, 13.734, 6.26], [-1.954, 9.849, 7.592], [-1.967, 5.834, 7.596], [1.957, 9.742, 7.595], [-5.868, 5.93, 7.64], [-5.866, 9.798, 7.674], [1.97, 5.871, 7.682], [-1.953, 7.845, 8.875], [-1.946, 11.818, 9.006], [-1.989, 3.834, 8.96], [-5.843, 11.749, 9.085], [1.952, 7.84, 9.077], [-5.85, 7.851, 9.107], [-0.053, 3.879, 10.352], [-0.106, 7.893, 10.375], [0.007, 11.72, 10.414], [-3.774, 7.857, 10.398], [-3.844, 11.76, 10.488], [-3.924, 15.672, 10.485], [-0.372, 5.881, 11.62], [-3.477, 5.863, 11.705], [-0.629, 9.791, 11.796], [-3.256, 9.766, 11.797], [-0.02, 1.99, 11.812], [-3.92, 13.717, 11.889], [1.75, 10.037, 13.239], [-5.694, 10.165, 13.186], [1.693, 5.602, 13.331], [-5.606, 5.901, 13.308], [-1.803, 5.543, 13.834], [-3.447, 9.284, 14.686], [-0.544, 9.395, 14.795], [-3.874, 14.535, 15.365], [-0.158, 3.955, 15.667], [-5.056, 11.842, 15.623], [0.924, 6.748, 15.994], [-4.794, 6.813, 15.958], [-2.148, 11.836, 15.739], [-3.16, 4.062, 15.918], [-1.568, 1.392, 16.066], [-6.431, 9.24, 16.044], [-1.954, 7.242, 16.224], [-5.075, 10.194, 18.65], [-3.489, 7.624, 18.736], [-1.8, 4.972, 18.549], [-0.198, 2.323, 18.738], [-6.417, 7.547, 18.598], [-4.769, 4.963, 18.54], [0.763, 10.191, 18.584], [2.43, 7.529, 18.649], [-3.786, 12.793, 18.213], [-2.159, 10.202, 18.588], [-0.503, 7.612, 18.809], [1.124, 4.922, 18.462], [-5.155, 11.993, 21.28], [-3.566, 9.395, 21.392], [-1.913, 6.755, 21.541], [-0.298, 4.148, 21.234], [-6.501, 9.422, 21.661], [-4.89, 6.759, 21.339], [-3.252, 4.147, 21.272], [-1.61, 1.581, 21.774], [-3.882, 14.628, 21.205], [-2.254, 11.998, 21.546], [-0.622, 9.384, 21.575], [1.046, 6.79, 21.399]]}}, {"contact_face": "(10-10)", "contact_strains_percent": [-4.0, -6.5], "area_angstrom2": 61.5, "formula": "Cd38Ge40Si36", "electron_barrier_eV": 0.94, "hole_barrier_eV": 0.09, "interface_energy_J_per_m2": 0.61, "k_mesh": [4, 4, 1], "largest_force_eV_per_angstrom": 0.044, "relaxation_settled": true, "thickest_mixed_layer_angstrom": 0.0, "contact_atoms": 38, "contact_atoms_over_3.6_angstrom_from_the_semiconductors": 26, "structure_from_the_learned_potential": {"lattice_angstrom": [[7.841, 0.0, 0.0], [0.0, 7.841, 0.0], [2.281, -1.104, 41.321]], "species": ["Cd", "Cd", "Cd", "Cd", "Cd", "Cd", "Cd", "Cd", "Cd", "Cd", "Cd", "Cd", "Cd", "Cd", "Cd", "Ge", "Ge", "Ge", "Ge", "Si", "Si", "Si", "Si", "Ge", "Ge", "Ge", "Ge", "Si", "Si", "Si", "Si", "Ge", "Ge", "Ge", "Ge", "Si", "Si", "Si", "Si", "Ge", "Ge", "Ge", "Ge", "Si", "Si", "Si", "Si", "Ge", "Ge", "Ge", "Ge", "Si", "Si", "Si", "Si", "Ge", "Ge", "Ge", "Ge", "Si", "Si", "Si", "Si", "Ge", "Ge", "Ge", "Ge", "Si", "Si", "Si", "Si", "Ge", "Ge", "Ge", "Ge", "Si", "Si", "Si", "Si", "Ge", "Ge", "Ge", "Ge", "Si", "Si", "Si", "Si", "Ge", "Ge", "Ge", "Ge", "Cd", "Cd", "Cd", "Cd", "Cd", "Cd", "Cd", "Cd", "Cd", "Cd", "Cd", "Cd", "Cd", "Cd", "Cd", "Cd", "Cd", "Cd", "Cd", "Cd", "Cd", "Cd", "Cd"], "cartesian_positions_angstrom": [[7.019, 4.372, -19.311], [0.372, 7.387, -18.953], [6.075, 1.58, -18.479], [1.362, 2.942, -18.002], [5.314, 6.504, -18.402], [2.635, 5.652, -19.247], [3.267, 0.689, -17.822], [4.302, 3.74, -17.7], [7.899, 5.702, -16.592], [6.963, 2.934, -15.874], [0.952, 0.716, -15.949], [5.939, -0.01, -15.724], [2.267, 4.179, -15.516], [5.164, 5.004, -15.138], [3.125, 6.963, -15.139], [5.842, 0.709, -13.166], [1.989, 3.254, -13.114], [5.905, 3.299, -13.122], [1.932, 0.693, -13.17], [7.817, 0.145, -11.86], [0.025, 3.807, -11.822], [3.932, 3.789, -11.793], [3.898, 0.154, -11.827], [7.841, 5.903, -10.58], [3.92, 5.898, -10.573], [7.84, 1.963, -10.293], [3.925, 1.962, -10.258], [5.882, 5.891, -9.13], [1.959, 5.895, -9.129], [5.89, 1.958, -8.931], [1.953, 1.963, -8.936], [5.888, 7.8, -7.632], [1.954, 3.97, -7.643], [5.881, 3.967, -7.643], [1.962, 7.805, -7.634], [3.918, 3.94, -6.25], [3.923, -0.016, -6.244], [-0.003, 3.941, -6.246], [0.003, -0.018, -6.24], [3.921, 5.881, -4.852], [3.921, 1.96, -4.852], [0.0, 5.881, -4.852], [0.0, 1.96, -4.852], [5.881, 1.96, -3.465], [5.881, 5.881, -3.465], [1.96, 1.96, -3.465], [1.96, 5.881, -3.465], [5.881, 3.921, -2.079], [5.881, 0.0, -2.079], [1.96, 3.921, -2.079], [1.96, 0.0, -2.079], [0.0, 0.0, -0.693], [0.0, 3.921, -0.693], [3.921, 0.0, -0.693], [3.921, 3.921, -0.693], [0.0, 1.96, 0.693], [0.0, 5.881, 0.693], [3.921, 1.96, 0.693], [3.921, 5.881, 0.693], [1.96, 5.881, 2.079], [1.96, 1.96, 2.079], [5.881, 5.881, 2.079], [5.881, 1.96, 2.079], [1.96, 0.0, 3.465], [1.96, 3.921, 3.465], [5.881, 0.0, 3.465], [5.881, 3.921, 3.465], [3.921, 3.921, 4.852], [3.921, 0.0, 4.852], [7.841, 3.921, 4.852], [7.841, 0.0, 4.852], [3.882, 5.884, 6.243], [3.885, 1.959, 6.244], [7.878, 5.881, 6.242], [7.878, 1.955, 6.248], [5.879, 1.949, 7.548], [5.88, 5.887, 7.541], [1.963, 1.955, 7.732], [1.958, 5.877, 7.727], [5.882, 3.921, 8.866], [5.879, 7.833, 8.906], [1.963, 3.917, 9.173], [1.961, 7.833, 9.182], [4.062, 3.903, 10.417], [7.703, 3.939, 10.413], [4.046, 7.791, 10.455], [7.715, 0.025, 10.448], [4.58, 1.923, 11.72], [7.19, 5.903, 11.743], [4.609, 5.83, 11.782], [7.154, 1.997, 11.746], [1.036, 4.979, 13.675], [2.93, 2.918, 13.654], [3.904, 5.776, 14.324], [7.93, 2.028, 14.238], [7.01, 6.959, 14.554], [4.749, 0.866, 14.465], [1.981, 7.785, 15.181], [4.495, 3.454, 16.195], [7.349, 4.45, 16.261], [1.578, 2.448, 16.767], [2.361, 5.371, 16.947], [5.419, 6.436, 17.08], [6.484, 1.473, 16.96], [0.661, 7.453, 18.005], [3.712, 0.752, 17.876], [0.055, 2.055, 19.606], [5.965, 4.143, 19.021], [2.464, 0.724, 20.641], [3.858, 6.186, 19.664], [0.842, 5.081, 19.719], [6.668, -0.777, 20.406], [3.127, 3.31, 19.262], [5.286, 1.742, 20.834]]}, "structure_relaxed_in_r2scan": {"lattice_angstrom": [[7.841, 0.0, 0.0], [0.0, 7.841, 0.0], [2.291, -1.278, 41.727]], "species": ["Cd", "Cd", "Cd", "Cd", "Cd", "Cd", "Cd", "Cd", "Cd", "Cd", "Cd", "Cd", "Cd", "Cd", "Cd", "Ge", "Ge", "Ge", "Ge", "Si", "Si", "Si", "Si", "Ge", "Ge", "Ge", "Ge", "Si", "Si", "Si", "Si", "Ge", "Ge", "Ge", "Ge", "Si", "Si", "Si", "Si", "Ge", "Ge", "Ge", "Ge", "Si", "Si", "Si", "Si", "Ge", "Ge", "Ge", "Ge", "Si", "Si", "Si", "Si", "Ge", "Ge", "Ge", "Ge", "Si", "Si", "Si", "Si", "Ge", "Ge", "Ge", "Ge", "Si", "Si", "Si", "Si", "Ge", "Ge", "Ge", "Ge", "Si", "Si", "Si", "Si", "Ge", "Ge", "Ge", "Ge", "Si", "Si", "Si", "Si", "Ge", "Ge", "Ge", "Ge", "Cd", "Cd", "Cd", "Cd", "Cd", "Cd", "Cd", "Cd", "Cd", "Cd", "Cd", "Cd", "Cd", "Cd", "Cd", "Cd", "Cd", "Cd", "Cd", "Cd", "Cd", "Cd", "Cd"], "cartesian_positions_angstrom": [[7.062, 4.494, -19.46], [0.337, 7.381, -19.093], [6.178, 1.616, -18.352], [1.347, 2.943, -18.165], [5.343, 6.499, -18.266], [2.728, 5.738, -19.373], [3.326, 0.719, -17.803], [4.24, 3.703, -17.798], [7.93, 5.78, -16.568], [7.013, 3.015, -15.809], [0.94, 0.775, -16.0], [5.868, -0.041, -15.643], [2.179, 4.032, -15.588], [5.038, 4.938, -15.213], [2.992, 6.891, -15.174], [5.857, 0.704, -13.115], [1.978, 3.229, -13.12], [5.902, 3.277, -13.122], [1.937, 0.679, -13.145], [7.828, 0.117, -11.841], [0.023, 3.813, -11.826], [3.922, 3.794, -11.81], [3.902, 0.127, -11.819], [7.844, 5.888, -10.563], [3.922, 5.883, -10.561], [7.842, 1.962, -10.307], [3.926, 1.958, -10.278], [5.884, 5.881, -9.126], [1.961, 5.886, -9.124], [5.891, 1.954, -8.939], [1.955, 1.963, -8.942], [5.885, 7.796, -7.638], [1.956, 3.965, -7.642], [5.88, 3.96, -7.642], [1.963, 7.803, -7.639], [3.919, 3.939, -6.248], [3.923, -0.018, -6.246], [-0.002, 3.94, -6.246], [0.003, -0.019, -6.244], [3.921, 5.881, -4.852], [3.921, 1.96, -4.852], [0.0, 5.881, -4.852], [0.0, 1.96, -4.852], [5.881, 1.96, -3.465], [5.881, 5.881, -3.465], [1.96, 1.96, -3.465], [1.96, 5.881, -3.465], [5.881, 3.921, -2.079], [5.881, 0.0, -2.079], [1.96, 3.921, -2.079], [1.96, 0.0, -2.079], [0.0, 0.0, -0.693], [0.0, 3.921, -0.693], [3.921, 0.0, -0.693], [3.921, 3.921, -0.693], [0.0, 1.96, 0.693], [0.0, 5.881, 0.693], [3.921, 1.96, 0.693], [3.921, 5.881, 0.693], [1.96, 5.881, 2.079], [1.96, 1.96, 2.079], [5.881, 5.881, 2.079], [5.881, 1.96, 2.079], [1.96, 0.0, 3.465], [1.96, 3.921, 3.465], [5.881, 0.0, 3.465], [5.881, 3.921, 3.465], [3.921, 3.921, 4.852], [3.921, 0.0, 4.852], [7.841, 3.921, 4.852], [7.841, 0.0, 4.852], [3.882, 5.884, 6.246], [3.887, 1.961, 6.245], [7.874, 5.883, 6.242], [7.879, 1.958, 6.248], [5.882, 1.961, 7.553], [5.88, 5.899, 7.548], [1.966, 1.963, 7.728], [1.953, 5.891, 7.723], [5.882, 3.934, 8.878], [5.88, 7.848, 8.912], [1.959, 3.931, 9.159], [1.962, 7.845, 9.171], [4.047, 3.935, 10.409], [7.714, 3.945, 10.413], [4.037, 7.814, 10.443], [7.725, 0.038, 10.439], [4.564, 1.957, 11.699], [7.187, 5.916, 11.724], [4.637, 5.859, 11.758], [7.123, 2.003, 11.721], [1.056, 5.025, 13.707], [2.878, 2.876, 13.721], [3.919, 5.763, 14.298], [7.902, 2.041, 14.221], [6.879, 6.824, 14.54], [4.869, 0.98, 14.381], [1.986, 7.825, 15.074], [4.459, 3.4, 16.348], [7.267, 4.318, 16.245], [1.625, 2.404, 16.811], [2.21, 5.372, 16.814], [5.272, 6.302, 17.062], [6.536, 1.293, 16.912], [0.878, 7.559, 18.21], [3.816, 0.728, 18.128], [0.047, 2.083, 19.822], [5.984, 4.148, 19.128], [2.355, 0.596, 20.895], [3.991, 6.164, 19.966], [0.89, 5.055, 19.762], [6.844, -0.8, 20.72], [3.171, 3.27, 19.544], [5.274, 1.626, 21.017]]}}, {"contact_face": "(0001)", "contact_strains_percent": [-1.1, -4.8], "area_angstrom2": 107.6, "formula": "Cd90Ge70Si63", "electron_barrier_eV": 0.93, "hole_barrier_eV": 0.1, "interface_energy_J_per_m2": 0.66, "k_mesh": [4, 2, 1], "largest_force_eV_per_angstrom": 0.05, "relaxation_settled": true, "thickest_mixed_layer_angstrom": 0.0, "contact_atoms": 90, "contact_atoms_over_3.6_angstrom_from_the_semiconductors": 72, "structure_from_the_learned_potential": {"lattice_angstrom": [[3.921, 7.841, 0.0], [-11.762, 3.921, 0.0], [0.59, -2.111, 46.106]], "species": ["Cd", "Cd", "Cd", "Cd", "Cd", "Cd", "Cd", "Cd", "Cd", "Cd", "Cd", "Cd", "Cd", "Cd", "Cd", "Cd", "Cd", "Cd", "Cd", "Cd", "Cd", "Cd", "Cd", "Cd", "Cd", "Cd", "Cd", "Cd", "Cd", "Cd", "Ge", "Ge", "Ge", "Ge", "Ge", "Ge", "Ge", "Si", "Si", "Si", "Si", "Si", "Si", "Si", "Ge", "Ge", "Ge", "Ge", "Ge", "Ge", "Ge", "Si", "Si", "Si", "Si", "Si", "Si", "Si", "Ge", "Ge", "Ge", "Ge", "Ge", "Ge", "Ge", "Si", "Si", "Si", "Si", "Si", "Si", "Si", "Ge", "Ge", "Ge", "Ge", "Ge", "Ge", "Ge", "Si", "Si", "Si", "Si", "Si", "Si", "Si", "Ge", "Ge", "Ge", "Ge", "Ge", "Ge", "Ge", "Si", "Si", "Si", "Si", "Si", "Si", "Si", "Ge", "Ge", "Ge", "Ge", "Ge", "Ge", "Ge", "Si", "Si", "Si", "Si", "Si", "Si", "Si", "Ge", "Ge", "Ge", "Ge", "Ge", "Ge", "Ge", "Si", "Si", "Si", "Si", "Si", "Si", "Si", "Ge", "Ge", "Ge", "Ge", "Ge", "Ge", "Ge", "Si", "Si", "Si", "Si", "Si", "Si", "Si", "Ge", "Ge", "Ge", "Ge", "Ge", "Ge", "Ge", "Si", "Si", "Si", "Si", "Si", "Si", "Si", "Ge", "Ge", "Ge", "Ge", "Ge", "Ge", "Ge", "Cd", "Cd", "Cd", "Cd", "Cd", "Cd", "Cd", "Cd", "Cd", "Cd", "Cd", "Cd", "Cd", "Cd", "Cd", "Cd", "Cd", "Cd", "Cd", "Cd", "Cd", "Cd", "Cd", "Cd", "Cd", "Cd", "Cd", "Cd", "Cd", "Cd", "Cd", "Cd", "Cd", "Cd", "Cd", "Cd", "Cd", "Cd", "Cd", "Cd", "Cd", "Cd", "Cd", "Cd", "Cd", "Cd", "Cd", "Cd", "Cd", "Cd", "Cd", "Cd", "Cd", "Cd", "Cd", "Cd", "Cd", "Cd", "Cd", "Cd"], "cartesian_positions_angstrom": [[-0.446, 2.176, -19.652], [-8.06, 8.962, -19.842], [-7.696, 3.978, -19.465], [-3.278, 1.826, -19.37], [-3.485, 6.799, -19.465], [-5.082, 9.204, -19.558], [-0.678, 7.099, -19.333], [-4.831, 4.206, -19.22], [0.904, 4.752, -19.089], [-10.614, 3.729, -19.088], [-6.366, 6.722, -18.88], [-9.275, 6.354, -18.874], [2.228, 7.458, -18.485], [-2.267, 9.446, -18.517], [-1.946, 4.538, -18.274], [-4.758, 10.454, -16.68], [0.048, 2.992, -16.588], [-7.716, 9.991, -16.634], [-4.283, 5.626, -16.504], [-7.487, 5.324, -16.454], [-0.254, 8.453, -16.406], [1.002, 5.866, -16.069], [-5.761, 3.138, -15.798], [-3.193, 8.222, -15.755], [-2.816, 3.154, -15.765], [-6.067, 7.802, -15.676], [-9.027, 7.529, -15.487], [-1.371, 0.695, -15.337], [-10.182, 4.74, -15.334], [-1.566, 6.133, -14.74], [-1.957, 3.922, -13.324], [-5.877, 3.228, -13.158], [-5.888, 8.561, -13.142], [1.987, 4.633, -13.135], [-9.826, 3.313, -13.113], [-1.992, 8.46, -13.096], [1.99, 7.23, -13.093], [-0.009, 3.966, -11.925], [-3.896, 3.865, -11.907], [-7.836, 3.798, -11.845], [0.006, 7.844, -11.833], [-7.828, 8.012, -11.802], [-3.961, 7.986, -11.791], [-7.828, 11.632, -11.742], [-7.832, 5.894, -10.583], [-3.973, 5.892, -10.542], [0.045, 1.964, -10.526], [-0.093, 5.877, -10.431], [-3.824, 1.963, -10.417], [-3.915, 9.825, -10.274], [-7.846, 9.802, -10.227], [-9.768, 5.886, -9.109], [-5.908, 5.888, -9.104], [-2.041, 5.881, -9.061], [-1.881, 1.969, -9.044], [-5.81, 1.961, -9.016], [1.878, 5.882, -9.001], [-5.872, 9.81, -8.907], [-5.866, 3.942, -7.66], [-9.817, 7.821, -7.652], [-1.966, 3.927, -7.649], [-1.964, 7.832, -7.641], [1.962, 7.854, -7.631], [-5.883, 7.804, -7.619], [-9.79, 3.97, -7.62], [0.002, 0.008, -6.24], [-0.008, 3.918, -6.25], [-7.823, 3.933, -6.247], [-7.856, 7.833, -6.248], [-0.004, 7.842, -6.245], [-3.92, 3.925, -6.248], [-3.919, 7.834, -6.239], [0.0, 1.96, -4.852], [0.0, 5.881, -4.852], [-7.841, 5.881, -4.852], [-7.841, 9.802, -4.852], [-3.921, 1.96, -4.852], [-3.921, 5.881, -4.852], [-3.921, 9.802, -4.852], [-5.881, 9.802, -3.465], [-9.802, 5.881, -3.465], [-5.881, 1.96, -3.465], [-5.881, 5.881, -3.465], [1.96, 5.881, -3.465], [-1.96, 1.96, -3.465], [-1.96, 5.881, -3.465], [-9.802, 3.921, -2.079], [1.96, 3.921, -2.079], [-5.881, 3.921, -2.079], [-5.881, 7.841, -2.079], [1.96, 7.841, -2.079], [-1.96, 3.921, -2.079], [-1.96, 7.841, -2.079], [-3.921, 7.841, -0.693], [-7.841, 3.921, -0.693], [0.0, 7.841, -0.693], [-3.921, 3.921, -0.693], [-7.841, 7.841, -0.693], [0.0, 0.0, -0.693], [0.0, 3.921, -0.693], [-3.921, 9.802, 0.693], [-7.841, 5.881, 0.693], [-3.921, 1.96, 0.693], [-3.921, 5.881, 0.693], [-7.841, 9.802, 0.693], [0.0, 1.96, 0.693], [0.0, 5.881, 0.693], [-1.96, 5.881, 2.079], [-5.881, 1.96, 2.079], [1.96, 5.881, 2.079], [-1.96, 1.96, 2.079], [-5.881, 5.881, 2.079], [-5.881, 9.802, 2.079], [-9.802, 5.881, 2.079], [-1.96, 7.841, 3.465], [-5.881, 3.921, 3.465], [1.96, 7.841, 3.465], [-1.96, 3.921, 3.465], [-5.881, 7.841, 3.465], [-9.802, 3.921, 3.465], [1.96, 3.921, 3.465], [0.0, 3.921, 4.852], [0.0, 7.841, 4.852], [-7.841, 7.841, 4.852], [0.0, 0.0, 4.852], [-3.921, 3.921, 4.852], [-3.921, 7.841, 4.852], [-7.841, 3.921, 4.852], [-0.012, 5.89, 6.251], [-3.92, 1.96, 6.252], [-7.837, 9.806, 6.235], [-0.019, 1.958, 6.244], [-3.906, 5.87, 6.252], [-3.904, 9.802, 6.246], [-7.845, 5.874, 6.234], [-5.873, 9.739, 7.615], [-9.812, 5.934, 7.611], [1.963, 5.961, 7.621], [-5.884, 5.794, 7.62], [-1.971, 1.899, 7.662], [-5.871, 2.014, 7.661], [-1.958, 5.88, 7.681], [-9.803, 3.918, 8.897], [-5.877, 7.72, 8.982], [1.961, 4.028, 8.978], [-1.931, 7.909, 9.022], [-1.984, 3.848, 9.019], [1.959, 7.824, 9.168], [-5.882, 3.93, 9.165], [-3.915, 7.791, 10.375], [0.001, 3.952, 10.373], [-7.842, 7.82, 10.375], [-11.63, 3.906, 10.437], [-7.977, 3.943, 10.438], [-3.864, 3.908, 10.55], [-0.054, 7.856, 10.559], [-4.521, 9.749, 11.656], [0.621, 2.002, 11.674], [-7.239, 9.74, 11.728], [-3.264, 5.915, 11.773], [-0.665, 5.839, 11.755], [-8.461, 5.922, 11.766], [-3.914, 1.967, 11.98], [-1.384, 2.092, 13.467], [-2.542, 9.749, 13.47], [-8.663, 9.105, 13.979], [-7.063, 6.463, 14.056], [-4.181, 6.66, 14.169], [0.18, 4.959, 14.109], [-5.655, 9.202, 14.231], [-10.096, 6.373, 14.446], [-3.933, 1.971, 14.774], [-11.298, 3.793, 14.986], [-8.391, 3.932, 15.1], [-1.473, 7.318, 14.987], [1.53, 7.399, 15.092], [-2.408, 4.377, 15.265], [-5.516, 4.285, 15.274], [1.624, 4.421, 16.815], [-4.16, 8.889, 16.813], [-7.155, 8.622, 16.884], [-2.421, 1.561, 17.454], [0.469, 1.75, 17.532], [-8.448, 6.064, 17.647], [-1.416, 9.062, 17.89], [-2.724, 6.424, 17.557], [-5.599, 6.324, 17.709], [-4.017, 3.848, 18.216], [3.069, 6.968, 17.896], [-6.92, 3.578, 17.979], [0.223, 6.662, 17.978], [-9.763, 3.195, 18.112], [-1.053, 4.091, 18.235], [-8.623, 9.124, 20.326], [-11.212, 3.915, 20.952], [1.591, 7.57, 20.769], [-1.294, 7.291, 20.579], [-9.956, 6.552, 20.382], [-1.054, 2.339, 20.793], [-3.912, 2.062, 20.998], [-2.864, 9.629, 21.07], [-5.73, 9.374, 20.883], [0.324, 4.932, 21.138], [-2.611, 4.739, 21.107], [-5.501, 4.449, 20.998], [-8.345, 4.164, 20.668], [-4.141, 7.059, 20.307], [-7.036, 6.804, 20.607], [-7.236, 8.464, 23.515], [-9.823, 3.243, 24.09], [2.977, 6.886, 23.592], [0.152, 6.646, 23.652], [-8.545, 5.837, 23.299], [0.405, 1.713, 23.68], [-2.425, 1.434, 24.324], [-1.436, 8.972, 24.019], [-4.343, 8.732, 23.708], [1.788, 4.279, 24.42], [-1.145, 4.02, 23.937], [-4.057, 3.73, 23.793], [-6.96, 3.549, 24.077], [-2.724, 6.396, 23.907], [-5.635, 6.106, 23.743]]}, "structure_relaxed_in_r2scan": {"lattice_angstrom": [[3.921, 7.841, 0.0], [-11.762, 3.921, 0.0], [0.457, -2.133, 45.977]], "species": ["Cd", "Cd", "Cd", "Cd", "Cd", "Cd", "Cd", "Cd", "Cd", "Cd", "Cd", "Cd", "Cd", "Cd", "Cd", "Cd", "Cd", "Cd", "Cd", "Cd", "Cd", "Cd", "Cd", "Cd", "Cd", "Cd", "Cd", "Cd", "Cd", "Cd", "Ge", "Ge", "Ge", "Ge", "Ge", "Ge", "Ge", "Si", "Si", "Si", "Si", "Si", "Si", "Si", "Ge", "Ge", "Ge", "Ge", "Ge", "Ge", "Ge", "Si", "Si", "Si", "Si", "Si", "Si", "Si", "Ge", "Ge", "Ge", "Ge", "Ge", "Ge", "Ge", "Si", "Si", "Si", "Si", "Si", "Si", "Si", "Ge", "Ge", "Ge", "Ge", "Ge", "Ge", "Ge", "Si", "Si", "Si", "Si", "Si", "Si", "Si", "Ge", "Ge", "Ge", "Ge", "Ge", "Ge", "Ge", "Si", "Si", "Si", "Si", "Si", "Si", "Si", "Ge", "Ge", "Ge", "Ge", "Ge", "Ge", "Ge", "Si", "Si", "Si", "Si", "Si", "Si", "Si", "Ge", "Ge", "Ge", "Ge", "Ge", "Ge", "Ge", "Si", "Si", "Si", "Si", "Si", "Si", "Si", "Ge", "Ge", "Ge", "Ge", "Ge", "Ge", "Ge", "Si", "Si", "Si", "Si", "Si", "Si", "Si", "Ge", "Ge", "Ge", "Ge", "Ge", "Ge", "Ge", "Si", "Si", "Si", "Si", "Si", "Si", "Si", "Ge", "Ge", "Ge", "Ge", "Ge", "Ge", "Ge", "Cd", "Cd", "Cd", "Cd", "Cd", "Cd", "Cd", "Cd", "Cd", "Cd", "Cd", "Cd", "Cd", "Cd", "Cd", "Cd", "Cd", "Cd", "Cd", "Cd", "Cd", "Cd", "Cd", "Cd", "Cd", "Cd", "Cd", "Cd", "Cd", "Cd", "Cd", "Cd", "Cd", "Cd", "Cd", "Cd", "Cd", "Cd", "Cd", "Cd", "Cd", "Cd", "Cd", "Cd", "Cd", "Cd", "Cd", "Cd", "Cd", "Cd", "Cd", "Cd", "Cd", "Cd", "Cd", "Cd", "Cd", "Cd", "Cd", "Cd"], "cartesian_positions_angstrom": [[-0.432, 2.228, -19.696], [-8.067, 9.028, -19.79], [-7.69, 4.07, -19.451], [-3.256, 1.922, -19.107], [-3.443, 6.892, -19.328], [-5.07, 9.263, -19.631], [-0.623, 7.14, -19.383], [-4.836, 4.28, -19.345], [0.949, 4.842, -18.732], [-10.592, 3.782, -18.926], [-6.352, 6.796, -18.891], [-9.265, 6.426, -18.816], [2.254, 7.521, -18.387], [-2.251, 9.52, -18.49], [-1.935, 4.611, -18.25], [-4.701, 10.441, -16.753], [0.094, 2.938, -16.607], [-7.66, 10.037, -16.534], [-4.268, 5.655, -16.57], [-7.426, 5.361, -16.49], [-0.206, 8.474, -16.38], [1.137, 5.965, -15.803], [-5.742, 3.168, -15.771], [-3.122, 8.242, -15.728], [-2.767, 3.246, -15.738], [-5.986, 7.819, -15.652], [-8.968, 7.526, -15.453], [-1.307, 0.802, -15.212], [-10.084, 4.738, -15.289], [-1.533, 6.133, -14.673], [-1.982, 3.932, -13.239], [-5.889, 3.206, -13.12], [-5.899, 8.537, -13.099], [1.966, 4.603, -13.083], [-9.836, 3.264, -13.074], [-2.018, 8.448, -13.039], [1.96, 7.199, -13.043], [-0.018, 3.936, -11.874], [-3.932, 3.852, -11.849], [-7.849, 3.799, -11.825], [-0.022, 7.82, -11.798], [-7.834, 7.971, -11.779], [-3.98, 7.946, -11.757], [-7.838, 11.627, -11.727], [-7.841, 5.872, -10.544], [-3.983, 5.876, -10.497], [0.027, 1.94, -10.491], [-0.101, 5.862, -10.402], [-3.851, 1.94, -10.388], [-3.927, 9.811, -10.268], [-7.862, 9.783, -10.225], [-9.783, 5.869, -9.088], [-5.918, 5.88, -9.076], [-2.046, 5.871, -9.035], [-1.902, 1.953, -9.025], [-5.834, 1.951, -8.995], [1.877, 5.874, -8.984], [-5.883, 9.802, -8.906], [-5.873, 3.933, -7.645], [-9.822, 7.812, -7.645], [-1.97, 3.916, -7.639], [-1.969, 7.826, -7.627], [1.954, 7.844, -7.62], [-5.889, 7.802, -7.611], [-9.797, 3.957, -7.61], [-0.002, 0.005, -6.236], [-0.01, 3.915, -6.244], [-7.831, 3.927, -6.24], [-7.86, 7.833, -6.244], [-0.006, 7.841, -6.237], [-3.923, 3.922, -6.242], [-3.924, 7.833, -6.235], [0.0, 1.96, -4.852], [0.0, 5.881, -4.852], [-7.841, 5.881, -4.852], [-7.841, 9.802, -4.852], [-3.921, 1.96, -4.852], [-3.921, 5.881, -4.852], [-3.921, 9.802, -4.852], [-5.881, 9.802, -3.465], [-9.802, 5.881, -3.465], [-5.881, 1.96, -3.465], [-5.881, 5.881, -3.465], [1.96, 5.881, -3.465], [-1.96, 1.96, -3.465], [-1.96, 5.881, -3.465], [-9.802, 3.921, -2.079], [1.96, 3.921, -2.079], [-5.881, 3.921, -2.079], [-5.881, 7.841, -2.079], [1.96, 7.841, -2.079], [-1.96, 3.921, -2.079], [-1.96, 7.841, -2.079], [-3.921, 7.841, -0.693], [-7.841, 3.921, -0.693], [0.0, 7.841, -0.693], [-3.921, 3.921, -0.693], [-7.841, 7.841, -0.693], [0.0, 0.0, -0.693], [0.0, 3.921, -0.693], [-3.921, 9.802, 0.693], [-7.841, 5.881, 0.693], [-3.921, 1.96, 0.693], [-3.921, 5.881, 0.693], [-7.841, 9.802, 0.693], [0.0, 1.96, 0.693], [0.0, 5.881, 0.693], [-1.96, 5.881, 2.079], [-5.881, 1.96, 2.079], [1.96, 5.881, 2.079], [-1.96, 1.96, 2.079], [-5.881, 5.881, 2.079], [-5.881, 9.802, 2.079], [-9.802, 5.881, 2.079], [-1.96, 7.841, 3.465], [-5.881, 3.921, 3.465], [1.96, 7.841, 3.465], [-1.96, 3.921, 3.465], [-5.881, 7.841, 3.465], [-9.802, 3.921, 3.465], [1.96, 3.921, 3.465], [0.0, 3.921, 4.852], [0.0, 7.841, 4.852], [-7.841, 7.841, 4.852], [0.0, 0.0, 4.852], [-3.921, 3.921, 4.852], [-3.921, 7.841, 4.852], [-7.841, 3.921, 4.852], [-0.02, 5.892, 6.247], [-3.928, 1.961, 6.246], [-7.837, 9.806, 6.229], [-0.02, 1.961, 6.237], [-3.914, 5.87, 6.248], [-3.914, 9.801, 6.242], [-7.852, 5.877, 6.227], [-5.882, 9.745, 7.615], [-9.816, 5.935, 7.604], [1.962, 5.961, 7.602], [-5.896, 5.805, 7.608], [-1.975, 1.913, 7.643], [-5.882, 2.018, 7.65], [-1.968, 5.887, 7.67], [-9.82, 3.924, 8.889], [-5.893, 7.725, 8.979], [1.95, 4.032, 8.96], [-1.955, 7.914, 9.008], [-1.995, 3.858, 9.002], [1.946, 7.835, 9.131], [-5.898, 3.937, 9.145], [-3.929, 7.782, 10.363], [-0.012, 3.982, 10.337], [-7.862, 7.837, 10.364], [-11.659, 3.912, 10.412], [-7.992, 3.944, 10.422], [-3.878, 3.929, 10.521], [-0.065, 7.859, 10.516], [-4.583, 9.745, 11.611], [0.596, 2.023, 11.613], [-7.275, 9.762, 11.716], [-3.239, 5.918, 11.742], [-0.666, 5.854, 11.718], [-8.514, 5.93, 11.723], [-3.904, 1.973, 11.942], [-1.414, 2.136, 13.432], [-2.527, 9.883, 13.374], [-8.659, 9.14, 14.032], [-7.02, 6.476, 13.948], [-4.125, 6.651, 14.152], [0.114, 5.047, 14.123], [-5.615, 9.198, 14.18], [-10.11, 6.399, 14.304], [-3.942, 1.977, 14.821], [-11.285, 3.813, 14.927], [-8.402, 3.95, 15.049], [-1.517, 7.364, 15.188], [1.542, 7.443, 15.178], [-2.451, 4.414, 15.287], [-5.536, 4.341, 15.251], [1.677, 4.395, 16.674], [-4.08, 8.799, 16.73], [-7.081, 8.573, 16.746], [-2.364, 1.477, 17.676], [0.544, 1.694, 17.511], [-8.436, 6.133, 17.816], [-1.418, 9.049, 17.974], [-2.691, 6.414, 17.831], [-5.584, 6.354, 17.86], [-4.029, 3.843, 17.947], [3.115, 6.85, 17.952], [-6.943, 3.582, 17.822], [0.265, 6.61, 18.013], [-9.734, 3.072, 18.075], [-1.014, 4.038, 18.117], [-8.644, 9.17, 20.536], [-11.236, 3.955, 20.857], [1.553, 7.63, 20.96], [-1.322, 7.348, 20.727], [-9.955, 6.571, 20.506], [-1.068, 2.386, 20.8], [-3.921, 2.143, 20.599], [-2.879, 9.689, 21.088], [-5.751, 9.423, 21.031], [0.248, 4.978, 20.867], [-2.65, 4.78, 21.204], [-5.512, 4.477, 20.977], [-8.358, 4.18, 20.538], [-4.18, 7.113, 20.424], [-7.06, 6.844, 20.696], [-7.169, 8.433, 23.541], [-9.747, 3.209, 24.142], [3.056, 6.836, 23.47], [0.25, 6.555, 23.644], [-8.478, 5.78, 23.276], [0.474, 1.652, 23.56], [-2.327, 1.37, 24.417], [-1.313, 8.914, 23.76], [-4.258, 8.689, 23.659], [1.842, 4.199, 24.446], [-1.057, 3.96, 23.771], [-3.958, 3.668, 23.749], [-6.872, 3.473, 23.891], [-2.644, 6.348, 23.994], [-5.582, 6.058, 23.672]]}}], "notes_on_the_results": {"notes": ["at hole barriers under 0.13 eV the Fermi level is inside r²SCAN's own valence band, whose holes may hold the barrier up"]}, "run_times": ["structure search with the learned potential PET-MAD, 3 runs (114 to 223 atoms): 445 to 1,018 s each on 16 vCPUs (AMD EPYC, Intel Xeon).", "r²SCAN relaxation in our DFT code, 2 runs (114 to 167 atoms): 243 to 368 s each on 16 vCPUs (AMD EPYC).", "r²SCAN single point in our DFT code (167 atoms): 481 s on 60 vCPUs (AMD EPYC).", "r²SCAN single point in our DFT code (114 atoms): 184 s on 16 vCPUs (Intel Xeon).", "r²SCAN relaxation in our DFT code (223 atoms): 789 s on 60 vCPUs (AMD EPYC).", "r²SCAN single point in our DFT code (223 atoms): 345 s on 60 vCPUs (AMD EPYC)."]}